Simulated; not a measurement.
{"formula": "Sr9Co2Mn5O21", "space_group": "C2/c", "property": "band gap", "method": {"name": "HSE06, without phonons or spin–orbit coupling", "program": "dft", "known_error": "In our tests on 44 magnetic insulators of 3d metals, HSE06 missed the measured gap, mostly an edge of absorption, by 0.7 eV on average, and was usually too wide."}, "notes": ["Whether the gap is direct is judged in the zone of the magnetic cell, which is twice as large as the crystal's primitive cell and folds its bands.", "Excitations within a partly filled d shell can absorb light far below this gap.", "The remaining notes are on the crystal's structure and ground state.", "r²SCAN+U can choose the wrong magnetic order, or give one to a crystal that really has none.", "With a U, an order of the d orbitals can distort a crystal far more than it really does."], "caution": "The crystal's structure or ground state is in some doubt; see the notes after the results.", "values": {"band_gap_eV": 3.49, "gap_type": "direct", "least_direct_gap_eV": 3.49, "sizes_of_the_largest_moments_within_atomic_spheres_μB": {"Co": 2.61, "Mn": 2.57}}, "structure": {"cell": {"a": 16.623, "b": 9.592, "c": 13.204, "beta": 114.78}, "sites": [["Sr", "4e", 0, 0.574, 0.25], ["Sr", "8f", 0.0659, 0.0719, 0.9147], ["Sr", "8f", 0.1105, 0.3936, 0.0846], ["Sr", "8f", 0.1615, 0.0874, 0.2497], ["Sr", "8f", 0.2091, 0.428, 0.4139], ["Co", "8f", 0.1102, 0.2484, 0.5729], ["Mn", "4c", 0.25, 0.25, 0], ["Mn", "8f", 0.035, 0.2492, 0.3566], ["Mn", "8f", 0.1799, 0.2515, 0.7903], ["O", "4e", 0, 0.0975, 0.25], ["O", "8f", 0.0142, 0.165, 0.0546], ["O", "8f", 0.0621, 0.4096, 0.4465], ["O", "8f", 0.0758, 0.3248, 0.2503], ["O", "8f", 0.0785, 0.1601, 0.7026], ["O", "8f", 0.1355, 0.3143, 0.9024], ["O", "8f", 0.1413, 0.4071, 0.705], ["O", "8f", 0.1471, 0.1729, 0.4467], ["O", "8f", 0.2097, 0.1585, 0.0977], ["O", "8f", 0.2263, 0.0957, 0.9016], ["O", "8f", 0.233, 0.1899, 0.7023]], "relaxed_in": "r²SCAN+U (U = 2.3 eV on Co and 1.7 eV on Mn)", "starting_structure": "a calculated one from the Materials Project"}, "ground_state": {"method": "r²SCAN+U", "program": "dft", "energy_above_hull_meV_per_atom": 2, "band_gap_eV": 2.51, "magnetic_order": "antiferromagnetic", "kind_of_order_is_decided_in_this_method": false}, "notes_on_the_results": {"notes": ["The remaining notes are on the crystal's structure and ground state.", "The crystal's relaxation began in space group R-3c with 74 atoms in the primitive cell, and didn't keep that symmetry.", "The magnetic order is undecided, since the lowest states are too close to rank with confidence."]}, "run_times": {"this_property": ["HSE06 single point with band energies (148 atoms, 2 k-points, bands at 1 k-point, spin-polarised): 3.4 min on 32 vCPUs (AMD EPYC)."]}}